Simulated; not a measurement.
{"subject": "Diffusion of one Ti adatom on monolayer WS₂", "series": ["Adatoms on monolayer WS₂, in which the adatom changes", "Ti adatoms on free-standing monolayers, in which the monolayer changes"], "substrate": "The cell has W₁₆S₃₂ and one adatom, in 12.68 × 12.68 Å at 60°, and is 18.6 Å high. The sheet is free-standing, with no atom held, and its unstrained r²SCAN+rVV10 lattice constant is 3.170 Å. The clean slab was relaxed in each semilocal method, also from one random shake, which found nothing lower by over 0.02 eV.", "method": {"r²SCAN+rVV10": "Plane-wave PAW in the DFT code, with a cutoff of 450 eV (the middle of a smooth one), 2 × 2 k-points centred on Γ, Gaussian smearing of 0.01 eV extrapolated to zero, and a dipole correction. Spin is collinear, with a free moment. Each site and saddle is converged to 0.03 eV/Å on DFT's own forces, and each saddle's DFT curvature along its path is negative or nearly zero, unless a doubt says otherwise. Forces had an SCF tolerance of 1e-6 eV an atom, which is looser than the default. Each energy had the default, and the program's search for lower electronic states.", "rev-vdW-DF2": "Converged in the same way at its own lattice constant (+0.1%), with a cutoff of 420 eV. Its points began at r²SCAN+rVV10's, and it had no search of its own for other sites or paths.", "PBEsol": "Converged in the same way at its own lattice constant (-0.8%), with a cutoff of 420 eV. Its points began at r²SCAN+rVV10's, and it had no search of its own for other sites or paths.", "HSE06+D3(BJ)": "Single points on r²SCAN+rVV10's structures, at 420 eV, with the search for lower electronic states. D3 has its published weights, under which its coefficients can jump along a path, so the barriers are HSE06's without it. Only each route's highest saddle was repeated.", "search": "The learned potential PET-MAD-S v1.6.0, corrected to this case's 76 r²SCAN+rVV10 points, proposed the structures. From 6 unlike places it found 3 sites and traced 3 paths between sites. Exchange with the surface's atoms isn't covered. Every energy here is DFT's, but which sites a saddle joins, and the stability of each point in other directions, rest on that corrected potential.", "left_out": "The energies have no zero-point or thermal part, and no spin–orbit coupling. The cell is neutral, and the surface has no defects but those named."}, "known_errors": ["Against 87 measured barriers on flat faces, mostly of metals, r²SCAN+rVV10's median error is 26% (0.08 eV), more often too high than too low, which misses our mark of 20%. Between cases that share an adatom or a substrate and differ by over 0.1 eV, it has the right order in 169 of 186 pairs, with a mean error of 47% of the mean difference. The measurements have errors too, and those of different laboratories sometimes differ severalfold. Only 9 of them aren't on metals (Ge(001), Si(001), TiO2(110), graphene), and there the median error is 31% (0.09 eV), or 26% in PBEsol.", "Against 26 measured adsorption energies of metal atoms, nearly all on metals, r²SCAN+rVV10's median error is 26% (0.53 eV; always guessing the measured median gives 15%), and it binds too strongly in 21. That misses our mark of 10%.", "A harder search from other starts, begun on another potential, was made for 10 random cases of this sort. It changed 1 of 8 barriers by over 0.03 eV (+0.03 eV), and 1 more had a value in only one of the searches. Rearranged structures are only met by chance, and it met one over 0.1 eV below the usual search's lowest in none of those cases. In one its lowest site was 0.4 eV (15%) higher.", "In 5 random cases on sheets, a wider cell changed barriers by a mean of 0.01 eV (2% of their mean size) and at most 0.02 eV, and adsorption energies by a mean of 0.03 eV (1% of their mean size) and at most 0.08 eV. In 1 case the larger cell gave no barrier."], "meanings": "An adsorption energy is from the clean slab and the free atom, and is negative where the atom binds. A barrier for hopping is the highest saddle on the lowest route that was found from the adatom's lowest site to a copy of it, less that site's energy. A structure counts as rearranged, and not as a site, if an atom of the slab has left its place, or if the adatom lies over 2 Å below where it would touch the slab from above (by covalent radii).", "doubts": ["Some of these results are doubtful; see the notes after them."], "energies_eV": {"barrier for hopping, in the easiest direction": {"r²SCAN+rVV10": 0.414, "HSE06": 0.354}, "adsorption energy": {"r²SCAN+rVV10": -1.86, "HSE06+D3(BJ)": -1.838}, "adsorption energy in the rearranged structure": {"r²SCAN+rVV10": -2.673}}, "agreement_between_methods": ["The barrier for hopping spans 0.382 eV among these 4 methods, or 74% of their mean size.", "The adsorption energy spans 0.678 eV among these 4 methods, or 32% of their mean size.", "They agree on the sign of each energy that more than one of them gives."], "routes_in_r²SCAN+rVV10": {"barrier for hopping, in the easiest direction": "Routes of this height span the whole plane. On the corrected potential one of them has 2 moves, of 1.9 and 1.8 Å, and advances by (1.6, 2.7) Å."}, "sites_and_saddles_in_r²SCAN+rVV10": {"lowest site": {"place": "the site above W", "nearest_neighbours_A": "2 S at 2.38, 1 S at 2.44, 1 W at 3.06", "height_over_the_clean_slab's_outermost_atom_A": 1.53, "most_displaced_atom_of_the_slab": "S, by 0.10 Å", "adatom's_Bader_charge_e": 1.03, "adatom's_Hirshfeld_moment_muB": 2.34, "cell's_moment_muB": 4.0, "highest_filled_and_lowest_empty_level_at_the_sampled_k_points_from_the_vacuum_eV": {"r²SCAN+rVV10": [-3.63, -3.31], "HSE06+D3(BJ)": [-3.6, -2.97]}, "atoms_around_the_adatom_A": "Ti 0.00 0.00 0.00; S -1.59 1.00 -1.47; S 0.08 -1.88 -1.47; S 1.67 0.96 -1.50; W 0.04 0.02 -3.06; S -3.12 -1.81 -1.52; S 0.05 3.70 -1.53; S 3.24 -1.82 -1.53"}, "saddle of the hop": {"energy_over_the_lowest_site_eV": 0.414, "place": "0.7 Å from a hexagon's centre", "nearest_neighbours_A": "1 S at 2.46, 1 S at 2.60", "height_over_the_clean_slab's_outermost_atom_A": 1.97, "most_displaced_atom_of_the_slab": "S, by 0.03 Å", "adatom's_Bader_charge_e": 0.7, "adatom's_Hirshfeld_moment_muB": 2.93, "cell's_moment_muB": 4.0, "highest_filled_and_lowest_empty_level_at_the_sampled_k_points_from_the_vacuum_eV": {"r²SCAN+rVV10": [-3.89, -3.34], "HSE06+D3(BJ)": [-3.7, -3.07]}, "adatom's_rough_share_of_the_motion_along_the_path": 0.97, "atoms_around_the_adatom_A": "Ti 0.00 0.00 0.00; S -0.91 -1.16 -1.98; S 0.66 1.56 -1.97; S 2.22 -1.15 -1.95; S -2.51 1.58 -1.96; W -0.94 0.67 -3.56; W 0.66 -2.09 -3.55"}, "other site 1": {"energy_over_the_lowest_site_eV": 0.378, "place": "a hexagon's centre", "nearest_neighbours_A": "1 S at 2.61, 1 S at 2.64, 1 S at 2.65", "height_over_the_clean_slab's_outermost_atom_A": 1.93, "most_displaced_atom_of_the_slab": "S, by 0.04 Å", "adatom's_Bader_charge_e": 0.72, "adatom's_Hirshfeld_moment_muB": 2.9, "cell's_moment_muB": 4.0, "highest_filled_and_lowest_empty_level_at_the_sampled_k_points_from_the_vacuum_eV": {"r²SCAN+rVV10": [-3.81, -3.31]}, "atoms_around_the_adatom_A": "Ti 0.00 0.00 0.00; S 1.51 -0.89 -1.93; S -0.04 1.80 -1.93; S -1.59 -0.89 -1.93; W 1.55 0.92 -3.52; W -0.04 -1.84 -3.51; W -1.63 0.92 -3.51; S 3.12 1.83 -1.93; S -0.04 -3.65 -1.93; S -3.21 1.83 -1.93"}, "other site 2": {"energy_over_the_lowest_site_eV": 0.421, "place": "a hexagon's centre", "nearest_neighbours_A": "1 S at 2.23, 1 S at 2.24, 1 S at 2.25, 1 W at 3.16, 1 W at 3.19, 1 W at 3.21", "height_over_the_clean_slab's_outermost_atom_A": 1.12, "most_displaced_atom_of_the_slab": "S, by 0.25 Å", "adatom's_Bader_charge_e": 1.26, "adatom's_Hirshfeld_moment_muB": 1.4, "cell's_moment_muB": 2.0, "highest_filled_and_lowest_empty_level_at_the_sampled_k_points_from_the_vacuum_eV": {"r²SCAN+rVV10": [-3.94, -3.71]}, "atoms_around_the_adatom_A": "Ti 0.00 0.00 0.00; S 1.76 -0.97 -0.97; S -1.78 -0.95 -0.97; S -0.03 2.02 -0.98; W 0.00 -1.73 -2.64; W 1.56 0.90 -2.63; W -1.61 0.93 -2.61; S -0.01 -3.62 -1.13; S 3.17 1.87 -1.12; S -3.22 1.88 -1.11"}, "rearranged structure": {"energy_over_the_lowest_site_eV": -0.812, "nearest_neighbours_A": "1 S at 2.10, 2 S at 2.49, 2 W at 2.72", "height_over_the_clean_slab's_outermost_atom_A": 0.52, "most_displaced_atom_of_the_slab": "S, by 2.03 Å, with its neighbours 1 Ti at 2.10 Å", "adatom's_Bader_charge_e": 1.48, "adatom's_Hirshfeld_moment_muB": 0.0, "highest_filled_and_lowest_empty_level_at_the_sampled_k_points_from_the_vacuum_eV": {"r²SCAN+rVV10": [-5.63, -4.77]}, "atoms_around_the_adatom_A": "Ti 0.00 0.00 0.00; S -1.36 -0.78 1.40; S 0.80 2.29 -0.55; S 2.38 -0.45 -0.55; W -0.80 1.40 -2.20; W 0.81 -1.39 -2.19; S -2.34 2.28 -0.57; S 0.80 -3.17 -0.57; W -2.26 -1.30 -2.07; W 2.40 1.38 -2.14; S -0.76 -0.44 -3.72; S -3.90 -0.43 -0.55; S -2.32 -3.17 -0.55"}}, "clean_surface": {"band_edges_on_a_Γ_centred_3x3_mesh_from_the_vacuum_eV": {"r²SCAN+rVV10": [-5.95, -3.98], "HSE06+D3(BJ)": [-6.12, -3.79]}, "the_same_at_the_k_points_of_the_adatom's_runs,_which_can_miss_the_edges": {"r²SCAN+rVV10": [-5.98, -3.7], "HSE06+D3(BJ)": [-6.19, -3.47]}}, "free_atom": {"moment_muB": {"r²SCAN+rVV10": 4.0, "rev-vdW-DF2": 3.5, "PBEsol": 4.0, "HSE06+D3(BJ)": 2.0}, "note": "Each is that method's lowest state, while the real atom has 2 unpaired electrons (by ASE's table)."}, "notes_on_the_results": {"doubts": ["The search met a structure in which the atom has gone beneath the surface, or displaced or reacted with its atoms, and which is 0.81 eV lower in r²SCAN+rVV10. So any barriers are those of a metastable adatom, and the barrier to that structure, which wasn't calculated, may be lower.", "In r²SCAN+rVV10 a path between sites that is lower than the hop leads down into a rearranged structure, on the corrected potential. It wasn't counted as a hop, so the atom may well sink or react before it hops, and no rates are given.", "For the rearranged structure, the program warned in r²SCAN+rVV10 of cancelled moments."]}, "run_times": ["r²SCAN+rVV10 scan of a sheet's lattice constant in the DFT code (3 atoms): 13 s on 8 vCPUs (AMD EPYC).", "r²SCAN+rVV10 relaxation of a clean slab (48 atoms): 66 s on 16 vCPUs (AMD EPYC).", "search for sites and paths on the learned potential PET-MAD-S v1.6.0 (49 atoms): 88 s on 8 vCPUs (AMD EPYC).", "r²SCAN+rVV10 single points that steer the search in the DFT code, 5 runs (49 atoms): 97 to 279 s each on 16 vCPUs (AMD EPYC, AMD EPYC 9755, Intel Xeon, Intel Xeon 6975P-C).", "search for sites and paths on the learned potential PET-MAD-S v1.6.0, corrected to the DFT points so far, 5 runs (49 atoms): 157 to 1,111 s each on 8 vCPUs (AMD EPYC, Intel Xeon).", "r²SCAN+rVV10 points that settle a minimum, and its search for lower states, in the DFT code, 5 runs (49 atoms): 425 to 2,569 s each on 16 vCPUs (AMD EPYC, Intel Xeon).", "r²SCAN+rVV10 points that settle a saddle, and its search for lower states, in the DFT code, 3 runs (49 atoms): 651 to 4,186 s each on 16 vCPUs (AMD EPYC, Intel Xeon).", "r²SCAN+rVV10 single point of a clean slab, with the search for lower states, in the DFT code (48 atoms): 67 s on 16 vCPUs (AMD EPYC).", "r²SCAN+rVV10 states of a free atom in the DFT code (1 atoms): 146 s on 8 vCPUs (AMD EPYC).", "r²SCAN+rVV10 single point of a clean slab, for its band edges, in the DFT code (48 atoms): 16 s on 32 vCPUs (Intel Xeon).", "r²SCAN+rVV10 single points for the adatom's vibrations in the DFT code, 2 runs (49 atoms): 215 to 346 s each on 16 vCPUs (AMD EPYC, Intel Xeon).", "rev-vdW-DF2 scan of a sheet's lattice constant in the DFT code (3 atoms): 23 s on 8 vCPUs (AMD EPYC).", "rev-vdW-DF2 relaxation of a clean slab, 2 runs (48 atoms): 11 to 73 s each on 16 vCPUs (AMD EPYC, Intel Xeon 6975P-C).", "rev-vdW-DF2 single point of a clean slab, with the search for lower states, in the DFT code (48 atoms): 62 s on 16 vCPUs (Intel Xeon).", "rev-vdW-DF2 states of a free atom in the DFT code (1 atoms): 72 s on 8 vCPUs (AMD EPYC).", "rev-vdW-DF2 points that settle a minimum, and its search for lower states, in the DFT code (49 atoms): 1,049 s on 16 vCPUs (Intel Xeon).", "rev-vdW-DF2 points that settle a saddle, and its search for lower states, in the DFT code (49 atoms): 723 s on 16 vCPUs (Intel Xeon).", "PBEsol scan of a sheet's lattice constant in the DFT code (3 atoms): 12 s on 8 vCPUs (AMD EPYC).", "PBEsol relaxation of a clean slab, 2 runs (48 atoms): 9 to 92 s each on 16 vCPUs (AMD EPYC, Intel Xeon).", "PBEsol single point of a clean slab, with the search for lower states, in the DFT code (48 atoms): 34 s on 16 vCPUs (AMD EPYC).", "PBEsol states of a free atom in the DFT code (1 atoms): 24 s on 8 vCPUs (AMD EPYC).", "PBEsol points that settle a minimum, and its search for lower states, in the DFT code (49 atoms): 939 s on 16 vCPUs (Intel Xeon).", "PBEsol points that settle a saddle, and its search for lower states, in the DFT code (49 atoms): 356 s on 16 vCPUs (Intel Xeon).", "HSE06+D3(BJ) single point of a clean slab, with the search for lower states, in the DFT code (48 atoms): 701 s on 32 vCPUs (AMD EPYC 9755).", "HSE06+D3(BJ) states of a free atom in the DFT code (1 atoms): 34 s on 8 vCPUs (AMD EPYC).", "HSE06+D3(BJ) single point of a clean slab, for its band edges, in the DFT code (48 atoms): 32 s on 32 vCPUs (Intel Xeon).", "HSE06+D3(BJ) single points, with the search for lower states, in the DFT code (49 atoms): 63 s on one H100."]}